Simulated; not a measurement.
{"formula": "FeGe(OH)6", "space_group": "P-1", "property": "the elastic constants, and the bulk, shear and Young's moduli, in a hybrid", "method": {"name": "small strains in a hybrid, starting from the crystal as relaxed in B3LYP", "program": "dft", "run_in": "B3LYP", "as_run": ["The DFT code strained the relaxed crystal in B3LYP. Its stresses aren't corrected for its coarse k-mesh, since we make no such correction for a magnetic insulator."], "by_quantity": ["elastic constant C₁₁, elastic constant C₁₂, elastic constant C₁₃, elastic constant C₃₃, elastic constant C₄₄, elastic constant C₆₆: B3LYP; in the model cell's axes, which needn't be the real crystal's"], "in_general": "The crystal is strained slightly along each independent direction, in the hybrid that relaxed it and its own magnetic order. Each cell's atoms are relaxed on a coarse k-mesh, and r²SCAN's change of stress on a fine one corrects for that, except in a magnetic or correlated insulator, or where a strain nearly closes r²SCAN's gap. The moduli are Hill's means at 0 K. The DFT code relaxes the crystal and each strained cell's atoms, and gives the stresses. Our own scripts combine them and fit the constants.", "caveats": ["The real crystal is in P4₂/n, with its H disordered. This is an ordered model of it."]}, "notes": ["The DFT code strained the relaxed crystal in B3LYP. Its stresses aren't corrected for its coarse k-mesh, since we make no such correction for a magnetic insulator."], "values": {"bulk_modulus_in_GPa": 73, "shear_modulus_in_GPa": 47, "Young's_modulus_in_GPa": 115}, "structure": {"cell": {"a": 7.558, "b": 7.632, "c": 7.651, "alpha": 90.21, "beta": 90.3, "gamma": 90.16}, "sites": [["Fe", "1a", 0, 0, 0], ["Fe", "1e", 0.5, 0.5, 0], ["Fe", "1f", 0.5, 0, 0.5], ["Fe", "1g", 0, 0.5, 0.5], ["Ge", "1b", 0, 0, 0.5], ["Ge", "1c", 0, 0.5, 0], ["Ge", "1d", 0.5, 0, 0], ["Ge", "1h", 0.5, 0.5, 0.5], ["O", "2i", 0.0563, 0.4285, 0.7689], ["O", "2i", 0.0707, 0.0698, 0.73], ["O", "2i", 0.0794, 0.7328, 0.9411], ["O", "2i", 0.0831, 0.7674, 0.5481], ["O", "2i", 0.2317, 0.0634, 0.4216], ["O", "2i", 0.2345, 0.438, 0.0738], ["O", "2i", 0.2658, 0.0788, 0.0576], ["O", "2i", 0.2685, 0.4244, 0.4317], ["O", "2i", 0.4165, 0.551, 0.7313], ["O", "2i", 0.4219, 0.9448, 0.7664], ["O", "2i", 0.4317, 0.77, 0.0686], ["O", "2i", 0.439, 0.732, 0.4323], ["H", "2i", 0.0625, 0.3001, 0.7609], ["H", "2i", 0.0909, 0.737, 0.8146], ["H", "2i", 0.1949, 0.0365, 0.74], ["H", "2i", 0.2053, 0.7625, 0.5082], ["H", "2i", 0.2371, 0.0576, 0.2941], ["H", "2i", 0.2387, 0.442, 0.2019], ["H", "2i", 0.2618, 0.2074, 0.0554], ["H", "2i", 0.2636, 0.2967, 0.4386], ["H", "2i", 0.2947, 0.51, 0.7347], ["H", "2i", 0.3057, 0.7602, 0.0399], ["H", "2i", 0.4091, 0.818, 0.7615], ["H", "2i", 0.4367, 0.7363, 0.305]], "relaxed_in": "B3LYP", "starting_structure": "one from the Crystallography Open Database (Ross et al., American Mineralogist, 1988), to which we added H by geometry"}, "notes_on_the_results": {"notes": ["Elastic constants in GPa (atoms relaxed under strains of about 1%, x along a and y in the plane of a and b): C₁₁ = 138, C₁₂ = 35.4, C₁₃ = 38.8, C₂₂ = 162, C₂₃ = 28.3, C₃₃ = 152, C₄₄ = 38.1, C₅₅ = 44.0, C₆₆ = 39.2, C₁₄ = 0.1, C₁₅ = −2.4, C₁₆ = −5.3, C₂₄ = 4.0, C₂₅ = 0.2, C₂₆ = 3.5, C₃₄ = −3.0, C₃₅ = 1.6, C₃₆ = 2.9, C₄₅ = 0.5, C₄₆ = 0.1, C₅₆ = −1.0.", "A polycrystal, by Hill's mean: bulk modulus 73.0 GPa, shear modulus 46.5 GPa, Young's modulus 115 GPa, Poisson's ratio 0.24."]}, "run_times": {"this_calculation": ["B3LYP relaxation in a fixed cell for the elastic constants, 13 runs (56 atoms, 16 k-points, spin-polarised): from 10 min to 21 min (both of those: 4 steps) on 16 vCPUs, summing to 3.2 h."]}}